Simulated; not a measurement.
{"formula": "K3Y(BO3)2", "space_group": "P-3m1", "property": "effective masses", "method": {"name": "r²SCAN without spin–orbit coupling or phonons, as the bare bands' conductivity masses, averaged over each edge's carriers at 300 K", "program": "The DFT code and BoltzTraP2 26.3.1", "known_error": "In our tests against HSE06 with spin–orbit coupling, r²SCAN's mean masses were 8% off for the electrons of 12 semiconductors and 13% off for the holes of nine, which were mostly too light."}, "notes": ["A carrier's mass is the harmonic mean over directions.", "The distance to the next band is the least at one k-point, among the states within 0.1 eV of the edge.", "Values are capped at 50 mₑ. A heavier mass is only rough, and the interpolation's noise can make it far too light.", "The remaining notes are on the crystal's structure and ground state.", "The gap in r²SCAN is typically 20 to 30% too narrow, by our tests."], "caution": "The crystal's structure or ground state is in some doubt; see the notes after the results.", "structure": {"cell": {"a": 5.524, "c": 6.797}, "sites": [["K", "1a", 0, 0, 0], ["K", "2d", "1/3", "2/3", 0.2571], ["Y", "1b", 0, 0, 0.5], ["B", "2d", "1/3", "2/3", 0.702], ["O", "6i", 0.1887, 0.8113, 0.7012]], "relaxed_in": "r²SCAN", "starting_structure": "a calculated one from the Alexandria database"}, "values": {"electron_mass_mₑ": 0.59, "electron_masses_by_direction_mₑ": {"in the ab plane": 0.72, "along c": 0.43}, "electron_density_of_states_mass_mₑ": 0.6, "effective_density_of_conduction_states_at_300_K_per_cm3": 1.2e+19, "conduction_bottom_at": "Γ", "distance_to_the_next_conduction_band_eV": 2.03, "hole_mass_mₑ": 2.0, "hole_masses_by_direction_mₑ": {"in the ab plane": 1.4, "along c": "over 50"}, "hole_density_of_states_mass_mₑ": 3.6, "effective_density_of_valence_states_at_300_K_per_cm3": 1.7e+20, "valence_top_at": "Γ", "distance_to_the_next_valence_band_eV": 0.2}, "ground_state": {"method": "r²SCAN", "program": "dft", "energy_above_hull_meV_per_atom": 6, "magnetic_order": "none"}, "notes_on_the_results": {"notes": ["Holes, whose edge lies at Γ: 1.36 mₑ in the ab plane and 270 along c, with a harmonic mean of 2.03. Their density-of-states mass, with all bands and valleys, is 3.63 mₑ. At the edge's own wavevector, the next band lies 0.22 eV lower. Among the states within 0.1 eV of the edge, that vertical distance falls to about 0.20 eV.", "The remaining notes are on the crystal's structure and ground state.", "The crystal lies 6 meV per atom above another structure of this formula, one from the Materials Project in space group Pnnm."]}, "run_times": {"this_property": ["r²SCAN single point with band energies, 3 runs (12 atoms, 4×4×4 k-mesh): from 7 s (bands at 11 k-points) to 17 s (bands at 99 k-points) on 4 vCPUs (Intel Xeon), summing to 38 s.", "r²SCAN single point with band energies, 3 runs (12 atoms, 4×4×4 k-mesh): from 9 s (bands at 148 k-points) to 12 s (bands at 320 k-points) on 16 vCPUs (Intel Xeon), summing to 31 s.", "BoltzTraP2, band interpolation and Boltzmann transport (12 atoms, 3 bands, 268 irreducible k-points): 8 s on 4 vCPUs (AMD EPYC).", "Together these used 11 vCPU-minutes."]}}